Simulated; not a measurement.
{"formula": "Li9Al4", "space_group": "C2/m", "property": "orbital make-up of the electronic states", "method": {"name": "r²SCAN, with Löwdin's projections of the states", "program": "our DFT code", "known_error": "In our tests on 61 crystals, our DFT code and VASP agreed within 0.05 eV on a centre and 1 point on a share nine times in ten, but another choice of orbitals often changes a share by 10 to 60% of itself, and typically moves a centre by 0.1 eV, or by 0.3 for an early metal's d and 0.7 for a metal's p."}, "notes": ["Our DFT code projects the states on free atoms' orbitals, made orthogonal by Löwdin's method, and our own script averages over energy, so counts and shares are approximate.", "A shell's centre is the mean energy of the middle 80% of its filled states, over all its element's atoms, and its marks are the means around their 10% and 90% points. Its count includes its share of the bonds, so a formally empty shell has one too.", "Energies are from the Fermi level, and states are counted down to −17 eV. A shell may have gaps between its marks, so its centre is a mean and needn't be a level. Weight in a distant band can pull a mark far out, and the centre too.", "Densities of states are of both spins, and are converged to about 5%, except beside narrow peaks and in dips. Those at the Fermi level are averaged over about 0.1 eV, so beside a steep edge they take in its tail.", "The rest of the states lies in shells that aren't named, such as most elements' outer s, or in no orbital, as between the atoms. Most metals' empty p shells aren't projected on, so their neighbours' counts and shares take in part of that weight."], "values": {"filled_shells": {"Al 3p": {"electrons_per_atom": 2.9, "centre_eV": -1.84, "lower_mark_eV": -4.5, "upper_mark_eV": -0.5}}, "states_at_the_fermi_level_per_eV_per_atom": 0.21, "mean_states_per_eV_per_atom_in_ranges_from_the_fermi_level": {"−1.5 to 0 eV": 0.36, "−0.3 to 0 eV": 0.23, "0 to 0.3 eV": 0.22, "0 to 1.5 eV": 0.19}, "shares_at_the_fermi_level_percent": {"Al 3p": 63, "the rest": 37}, "states_at_the_fermi_level_per_eV_per_atom_of_its_element": {"Al 3p": 0.44}}, "structure": {"cell": {"a": 18.767, "b": 4.47, "c": 5.378, "beta": 105.38}, "sites": [["Li", "2a", 0, 0, 0], ["Li", "4i", 0.0858, 0, 0.6411], ["Li", "4i", 0.2329, 0, 0.8414], ["Li", "4i", 0.3082, 0, 0.4754], ["Li", "4i", 0.4564, 0, 0.6737], ["Al", "4i", 0.1507, 0, 0.2141], ["Al", "4i", 0.3855, 0, 0.0642]], "relaxed_in": "r²SCAN", "starting_structure": "a measured one from the Crystallography Open Database"}, "ground_state": {"method": "r²SCAN", "program": "our DFT code", "energy_above_hull_meV_per_atom": 0, "magnetic_order": "none"}, "notes_on_the_results": {"notes": ["Within 1.5 eV of the Fermi level the density of states, per eV and atom and averaged over about 0.1 eV, is highest (0.45) at −0.95 eV. It stays above half of that from −2.93 to −0.12 eV, which reaches beyond those 1.5 eV. Within 1.5 eV of the Fermi level it is lowest (0.15) at +1.00 eV."]}, "run_times": {"this_property": ["Our DFT code, r²SCAN single point with density of states (13 atoms, 448 k-points, 2,925-point k-mesh for the density of states): 29 s on 16 vCPUs (AMD EPYC)."]}}